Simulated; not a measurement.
{"formula": "Hf3Te2", "space_group": "I4/mmm", "property": "phonon-limited electrical resistivity", "method": {"name": "Harmonic phonons and their coupling to the electrons by linear response in PBEsol, with spin–orbit coupling, and then the Boltzmann equation, whose result our own script scales to the converged plasma energy", "program": "dft", "known_error": "In our tests on 16 heavy metals it gave 0.6 to 1.3 times the measured resistivities, and typically 0.85 times."}, "notes": ["The mesh of phonons stands for a supercell 16 Å wide. The electrons' smearing of 0.4 eV, with which the phonons were calculated, can hide a weak charge-density wave. For the sums over the Fermi surface, the phonons and their coupling were interpolated onto a much denser mesh.", "The resistivity that is given without an axis is the inverse of the conductivity's mean over directions, the mean free path is a mean too, and the plasma energy a root mean square.", "In our tests on 19 superconductors, which were without spin–orbit coupling, λ in PBEsol missed the value inferred from experiment by a factor of 1.4 on average.", "It's in PBEsol since the DFT code's linear response in r²SCAN doesn't take spin–orbit coupling."], "caution": "Some of these results are doubtful; see the notes after them.", "structure": {"cell": {"a": 3.683, "c": 18.253}, "sites": [["Hf", "2a", 0, 0, 0], ["Hf", "4e", 0, 0, 0.4064], ["Te", "4e", 0, 0, 0.1657]], "relaxed_in": "r²SCAN+rVV10", "starting_structure": "a calculated one from the Materials Project"}, "values": {"resistivity_300K_microohm_cm": 64, "resistivity_by_axis_300K_microohm_cm": {"a": 49, "c": 170}, "resistivity_rise_300K_percent_per_K": 0.34, "resistivity_77K_microohm_cm": 14, "resistivity_of_8nm_wire_along_best_of_three_axes_300K_microohm_cm": 68, "current_weighted_mean_free_path_300K_nm": 4.7, "drude_lifetime_300K_fs": 8.6, "electronic_thermal_conductivity_by_wiedemann_franz_300K_W_per_m_K": 11, "plasma_energy_eV": 3.0, "plasma_energy_by_axis_eV": {"a": 3.5, "c": 1.6}, "root_mean_square_fermi_speed_1e6_m_per_s": 0.44, "states_of_both_spins_at_fermi_level_per_eV_per_atom": 0.42, "electron_phonon_coupling_lambda": 0.38, "transport_electron_phonon_coupling": 0.49, "phonon_energy_below_which_half_of_the_transport_coupling_lies_meV": 6.4, "phonon_energy_below_which_half_of_the_resistivity_at_77K_lies_meV": 6.3}, "ground_state": {"method": "r²SCAN+rVV10", "program": "dft", "energy_above_hull_meV_per_atom": 0, "magnetic_order": "none"}, "notes_on_the_results": {"notes": ["The values aren't for the structure given, but for the one to which it relaxes again in PBEsol without dispersion forces or spin–orbit coupling, where its volume is 3.5% smaller.", "In μΩ cm, the resistivity is 1207 times the transport coupling, λ_tr, over the square of the plasma energy in eV, times 0.99 for how fully 300 K excites the phonons, and times 0.97 for the rest: the current favours the states that scatter least, and the bands change within kT of the Fermi level. The rise with temperature and the value at 77 K are by Ziman's formula, which at 77 K lay 10 to 80% above the full Boltzmann equation in our tests.", "The wire is a square one along a, the best of three directions at right angles, whose walls scatter every electron diffusely. Wires in other directions may differ: in our two tests on cubic metals, they gave up to 7% more in NiAl, and about twice as much in ReO₃.", "The mean free path isn't scaled to the converged plasma energy, and its convergence with the mesh for the Fermi surface wasn't checked. With an eighth of the points on the mesh for the Fermi surface, the resistivity comes out 2% higher, and changes by up to 12% along single directions, and the wire's differs by under 1%. That is usually mostly the coarser mesh's own error, and no error bar. The full mesh's density of states is within 3% of the converged one. The phonons' own mesh wasn't refined. The phonons were calculated directly at none of the wavevectors that would double the primitive cell, so an instability there could be missed."]}, "run_times": {"this_property": ["PBEsol single point (5 atoms, 72 k-points): 5 s on 4 vCPUs (AMD EPYC).", "PBEsol relaxation, 2 runs (5 atoms): 16 s (288 k-points, 7 steps) and 16 s (800 k-points, 5 steps) on 4 vCPUs (AMD EPYC).", "PBEsol+SOC DFPT electron–phonon coupling with its ground state, Boltzmann resistivity and Eliashberg equations (5 atoms, 200 k-points, 25-point q-mesh, 5,400-point fine k- and q-mesh): 5.2 h on 60 vCPUs (Intel Xeon).", "Together these used 315 vCPU-hours."]}}